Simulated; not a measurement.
{"formula": "La2RhAgZn", "space_group": "P2_1/m", "property": "Bader charges", "method": {"name": "r²SCAN, with Bader's analysis of the density", "program": "our DFT code", "known_error": "In our tests on over 100 crystals, our DFT code's and VASP's mean charges of an element differed by 0.01 e in the median, and by about 0.3 e at most, in perchlorates, where our DFT code's match a calculation with all the electrons."}, "notes": ["A Bader charge is not an oxidation state: in a salt it's usually smaller, and in an alloy it also counts how the atoms share the space.", "Our own script averages the atoms' charges, and gives any maximum of the density on a bond between two like atoms of a non-metal or metalloid to those atoms.", "Electrons between the atoms, as in an electride, count as an atom's unless the density has a maximum there."], "structure": {"cell": {"a": 7.711, "b": 4.281, "c": 7.872, "beta": 109.18}, "sites": [["La", "2e", 0.1345, 0.25, 0.3543], ["La", "2e", 0.2767, 0.25, 0.958], ["Rh", "2e", 0.8721, 0.25, 0.8939], ["Ag", "2e", 0.6612, 0.25, 0.3383], ["Zn", "2e", 0.5504, 0.25, 0.6639]], "relaxed_in": "r²SCAN", "starting_structure": "a calculated one from the Alexandria database"}, "values": {"mean_charges_e": {"La": 1.31, "Rh": -1.35, "Ag": -1.1, "Zn": -0.17}, "mean_basin_volumes_Å3": {"La": 24.7, "Rh": 24.5, "Ag": 29.9, "Zn": 18.8}}, "ground_state": {"method": "r²SCAN", "program": "our DFT code", "energy_above_hull_meV_per_atom": 34, "magnetic_order": "none"}, "run_times": {"this_property": ["Our DFT code, r²SCAN single point with Bader charges (10 atoms, 384 k-points): 26 s on 16 vCPUs (AMD EPYC)."]}}